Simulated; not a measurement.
{"conductor": "Mo (bcc)", "boundary": "Σ5 (001) twist boundary", "disorientation_deg": 36.9, "guest": "Ag", "series": ["The resistance that guests add to the Σ5 (001) twist boundary of Mo (bcc)", "The resistance that Ag adds to conductors' grain boundaries"], "method": "Landauer transmission at zero bias between two semi-infinite perfect crystals, from plane-wave PAW DFT in our DFT code, in r²SCAN, PBEsol and LAK (the meta-GGA of Lebeda, Aschebrock and Kümmel), all on one structure. The junction's potential comes from a slab of 166 atoms, with about 15 Å or more of each crystal, k-points that span 38 Å or more, a Gaussian smearing of 0.1 eV and no search for lower electronic states. Each crystal's potential comes from a bulk run of its own. The plane waves fade out smoothly around 450 eV in r²SCAN, 330 eV in PBEsol and 570 eV in LAK. The conductance per area, G, is averaged over the electrons' energies at 300 K, with the atoms at rest, and is summed over 596 inequivalent k-points in r²SCAN, which the program refined. With G₁ and G₂ the perfect crystals' ballistic conductances, the specific resistance is 1/G − (1/G₁ + 1/G₂)/2, a formula that takes the arriving electrons' directions to be randomised. 1 fΩ m² is 10⁻¹⁵ Ω m². Those sizes and methods are of the cell with 2.01 guests per nm². The clean boundary has the same cutoffs, in its own repeat.", "structure_found_by": "The clean boundary is flat, ordered and at 0 K. 1,030 trials on interatomic potentials, ranked by the learned potential PET-MAD, proposed its forms. r²SCAN relaxed the best in a periodic bicrystal, whose boundaries are about 13 Å apart, and this is the lowest that ended soundly, or the simplest that ties with it. It was then set between two perfect crystals at r²SCAN's lattice, which were held at the offset of that bicrystal's grains, and r²SCAN relaxed the 21 Å between them again, in a slab with about 7 Å or more of each. At 1.01 guests per nm², a learned potential proposed the guest's sites, r²SCAN relaxed 7 of them, and the lowest sound one was taken. Each denser cell starts from that site in a smaller repeat, with no new search, so it needn't be the lowest form at its coverage, and whether it would form wasn't calculated. Every cell was relaxed as a bicrystal with guests at one of its two boundaries, whose grains could part and slide, and then between perfect crystals as the clean one was. The guests are an ordered array, and not a random one. The dilute guest had no moment over 0.1 μB, so no cell has spin.", "tests": "On 15 ordered grain boundaries in 11 conductors, 25 Å of each crystal in the slab changed the resistance by at most 0.5%. Relaxing a region about 10 Å thicker around each of those boundaries changed its resistance by at most 2%. As a second code, SIESTA with TBtrans repeated 200 of our smaller ordered boundaries in PBEsol, on the same structures and by the same formula. Of those, 95 had a guest, and 183 were drawn at random. It gave no result on 2 more. Our DFT code's whole resistance differed from SIESTA's by a median 1.3%, and by at most 20%. In seven null tests, in which the guest was the host's own atom in a shaken supercell, the resistance came within 1.5% of the clean boundary's, and our margin for a real change is twice that. Without the refined run, what the guests add in the main method moved by a median 0.2% of the clean boundary's resistance, and by at most 3%, in 51 cells of 19 cases. A null test at copper's coherent twin was then 3.6% off, so without that run the margin is 7% at a boundary that reflects under a tenth.", "lab_check": "We found no usable measurement of what a known amount of an impurity adds to a boundary's resistance. On elemental metals' clean boundaries this method missed its lab check, as in earlier studies, since real polycrystals resisted up to several times as much.", "the_dilute_site": {"about": "In r²SCAN, PBEsol and RPBE, on r²SCAN's structures, scaled to each method's lattice, at a fixed length and at 0 K. A negative energy favours the boundary over the guest's lowest site in the bulk. In 20 tests, twice the area moved such an energy by about 0.04 eV on average (3 to 6% of the mean size), and by 0.2 eV at most. The lab check above isn't of these energies.", "sort": "in place of Mo", "distance_from_the_boundary's_plane_A": 1.88, "segregation_energy_eV": {"r²SCAN": -0.98, "PBEsol": -0.87, "RPBE": -0.87}}, "by_coverage": [{"guests_per_nm2": 1.01, "guests'_spacing_along_their_rows_and_between_those_A": [10.0, 9.9], "doubts": ["Some of these results are doubtful; see the notes after them."], "results": {"r²SCAN": {"specific_resistance_fOhm_m2": 1.12, "conductance_per_fOhm_m2": 0.5177, "perfect_crystal's_ballistic_conductance_per_fOhm_m2": 1.24, "percent_of_channels_reflected": 58.1, "percent_that_must_reflect_for_want_of_a_channel_at_the_same_wavevector_of_this_cell": 4.0, "program's_estimate_of_the_k_sum's_error_in_the_conductance_percent": 0.7}, "PBEsol": {"specific_resistance_fOhm_m2": 1.08, "conductance_per_fOhm_m2": 0.5371, "perfect_crystal's_ballistic_conductance_per_fOhm_m2": 1.27, "percent_of_channels_reflected": 57.8, "percent_that_must_reflect_for_want_of_a_channel_at_the_same_wavevector_of_this_cell": 4.0, "program's_estimate_of_the_k_sum's_error_in_the_conductance_percent": 0.6}, "LAK": {"specific_resistance_fOhm_m2": 1.19, "conductance_per_fOhm_m2": 0.4933, "perfect_crystal's_ballistic_conductance_per_fOhm_m2": 1.2, "percent_of_channels_reflected": 58.8, "percent_that_must_reflect_for_want_of_a_channel_at_the_same_wavevector_of_this_cell": 3.0, "program's_estimate_of_the_k_sum's_error_in_the_conductance_percent": 0.7}}, "clean_boundary's_specific_resistance_fOhm_m2": {"r²SCAN": 1.12, "PBEsol": 1.07, "LAK": 1.19}, "added_resistance_fOhm_m2": {"r²SCAN": 0.01, "PBEsol": 0.01, "LAK": 0.0}, "added_as_percent_of_the_clean": {"r²SCAN": 1, "PBEsol": 1, "LAK": 0}, "agreement": "The change is within our margin of 3% in every method.", "in_r²SCAN": {"guest's_neighbours_within_1.25_times_its_shortest_bonds_A": {"Mo": [2.58, 2.69, 2.74, 2.78, 2.86, 2.92, 2.94, 2.96, 3.04, 3.1, 3.1, 3.14]}, "widening_over_the_clean_boundary_A": 0.02, "grains'_slide_from_the_start_A": 0.02, "largest_change_in_a_distance_under_3.5_A_from_the_start_A": 0.03, "guest's_Bader_charge_e": -0.66}, "notes_on_the_results": {"doubts": ["In r²SCAN and PBEsol and LAK this cell or the clean one lacks the second, refined self-consistent run, so their difference is less sure.", "In the transmission's longer slab r²SCAN leaves a force of 0.12 eV/Å on a relaxed atom."]}}, {"guests_per_nm2": 2.01, "guests'_spacing_along_their_rows_and_between_those_A": [7.0, 7.1], "doubts": ["Some of these results are doubtful; see the notes after them."], "results": {"r²SCAN": {"specific_resistance_fOhm_m2": 1.27, "conductance_per_fOhm_m2": 0.4801, "perfect_crystal's_ballistic_conductance_per_fOhm_m2": 1.24, "percent_of_channels_reflected": 61.1, "percent_that_must_reflect_for_want_of_a_channel_at_the_same_wavevector_of_this_cell": 7.0, "program's_estimate_of_the_k_sum's_error_in_the_conductance_percent": 0.8}, "PBEsol": {"specific_resistance_fOhm_m2": 1.21, "conductance_per_fOhm_m2": 0.5018, "perfect_crystal's_ballistic_conductance_per_fOhm_m2": 1.27, "percent_of_channels_reflected": 60.6, "percent_that_must_reflect_for_want_of_a_channel_at_the_same_wavevector_of_this_cell": 7.0, "program's_estimate_of_the_k_sum's_error_in_the_conductance_percent": 0.7}, "LAK": {"specific_resistance_fOhm_m2": 1.36, "conductance_per_fOhm_m2": 0.4561, "perfect_crystal's_ballistic_conductance_per_fOhm_m2": 1.2, "percent_of_channels_reflected": 61.9, "percent_that_must_reflect_for_want_of_a_channel_at_the_same_wavevector_of_this_cell": 6.0, "program's_estimate_of_the_k_sum's_error_in_the_conductance_percent": 0.6}}, "clean_boundary's_specific_resistance_fOhm_m2": {"r²SCAN": 1.12, "PBEsol": 1.07, "LAK": 1.19}, "added_resistance_fOhm_m2": {"r²SCAN": 0.16, "PBEsol": 0.14, "LAK": 0.17}, "added_as_percent_of_the_clean": {"r²SCAN": 14, "PBEsol": 13, "LAK": 14}, "agreement": "All 3 methods with a value have it raise the resistance, by 13% to 14%.", "in_r²SCAN": {"guest's_neighbours_within_1.25_times_its_shortest_bonds_A": {"Mo": [2.58, 2.68, 2.74, 2.78, 2.85, 2.91, 2.94, 2.95, 3.04, 3.09, 3.09, 3.17]}, "widening_over_the_clean_boundary_A": 0.04, "grains'_slide_from_the_start_A": 0.08, "largest_change_in_a_distance_under_3.5_A_from_the_start_A": 0.1, "guest's_Bader_charge_e": -0.66}, "notes_on_the_results": {"doubts": ["In r²SCAN and PBEsol and LAK this cell or the clean one lacks the second, refined self-consistent run, so their difference is less sure.", "In the transmission's longer slab r²SCAN leaves a force of 0.12 eV/Å on a relaxed atom."]}}], "the_boundary": {"about": "In r²SCAN, for the clean boundary in the periodic bicrystal. A bond joins atoms within 3.8 Å. An atom is disturbed if its neighbours lie, as a root mean square, over a tenth of the shortest bond from their places in either grain.", "lattice_constants_A": [3.151, 3.151, 3.151], "energy_J_m2": 2.285, "excess_volume_A3_per_A2": 0.18, "repeat's_area_A2": 49.6, "the_boundary's_plane_is": "no mirror or glide plane", "disturbed_atoms_per_nm2": 36.3, "net_bonds_missing_per_nm2": 8.1, "shortest_distances_A": {"bicrystal": {"Mo–Mo": 2.51}, "bulk": {"Mo–Mo": 2.73}}}, "structure_at_2.01_guests_per_nm2": {"guest's_place_among_the_atoms_between_counted_from_0": 27, "repeat_in_the_plane_A": [[4.9818, -4.9818, 0.0], [4.9818, 4.9818, 0.0]], "lower_crystal": {"fills_the_heights_below_A": 2.611, "vectors_A": [[2.9891, -0.9964, 0.0], [0.9964, 2.9891, 0.0], [-1.9927, -0.9964, 1.5754]], "atoms_A": [["Mo", 1.493, -0.5, 6.549]]}, "atoms_between_A": [["Mo", 5.478, 1.494, 3.401], ["Mo", 1.492, -0.501, 3.401], ["Mo", 2.489, 2.488, 3.403], ["Mo", 8.466, 0.497, 3.407], ["Mo", 4.483, -1.495, 3.403], ["Mo", 3.483, 0.5, 4.976], ["Mo", 4.483, 3.488, 4.973], ["Mo", 5.479, -3.486, 4.962], ["Mo", 6.473, -0.498, 4.974], ["Mo", 2.491, -2.493, 4.966], ["Mo", 1.491, -0.504, 6.543], ["Mo", 4.484, -1.497, 6.548], ["Mo", 2.487, 2.489, 6.557], ["Mo", 5.476, 1.495, 6.551], ["Mo", 8.464, 0.491, 6.571], ["Mo", 5.483, -3.493, 8.09], ["Mo", 2.498, -2.492, 8.097], ["Mo", 3.477, 0.499, 8.139], ["Mo", 4.478, 3.483, 8.139], ["Mo", 6.471, -0.485, 8.147], ["Mo", 1.439, -0.525, 9.642], ["Mo", 4.52, -1.524, 9.661], ["Mo", 5.515, 1.503, 9.661], ["Mo", 7.496, -2.399, 9.711], ["Mo", 8.455, 0.469, 9.754], ["Mo", 5.526, -3.495, 11.149], ["Mo", 2.623, -2.412, 11.18], ["Ag", 3.388, 0.423, 11.227], ["Mo", 4.673, 3.321, 11.389], ["Mo", 6.232, -0.331, 11.397], ["Mo", 8.471, 0.255, 12.682], ["Mo", 7.429, -2.223, 12.69], ["Mo", 4.647, -2.004, 13.195], ["Mo", 1.134, 0.097, 13.321], ["Mo", 6.728, 2.092, 13.486], ["Mo", 4.178, 0.968, 13.621], ["Mo", 6.062, -0.089, 14.848], ["Mo", 4.811, 3.144, 14.857], ["Mo", 2.934, -0.947, 15.018], ["Mo", 3.963, -3.863, 15.06], ["Mo", 6.86, -3.011, 15.069], ["Mo", 6.892, 2.053, 16.525], ["Mo", 4.917, -1.926, 16.543], ["Mo", 3.965, 1.048, 16.548], ["Mo", 7.928, -0.945, 16.543], ["Mo", 0.955, 0.045, 16.555], ["Mo", 4.921, 3.048, 18.087], ["Mo", 5.937, 0.052, 18.084], ["Mo", 3.931, -3.927, 18.126], ["Mo", 2.937, -0.944, 18.117], ["Mo", 6.919, -2.942, 18.131], ["Mo", 6.922, 2.042, 19.675], ["Mo", 4.931, -1.938, 19.681], ["Mo", 7.923, -0.944, 19.684], ["Mo", 3.941, 1.05, 19.681], ["Mo", 0.948, 0.049, 19.686], ["Mo", 5.927, 0.053, 21.26], ["Mo", 4.928, 3.043, 21.26], ["Mo", 3.932, -3.93, 21.267], ["Mo", 2.937, -0.945, 21.265], ["Mo", 6.923, -2.939, 21.267], ["Mo", 4.931, -1.94, 22.831], ["Mo", 3.934, 1.049, 22.831], ["Mo", 7.92, -0.945, 22.834], ["Mo", 6.924, 2.042, 22.83], ["Mo", 0.946, 0.05, 22.831]], "upper_crystal": {"fills_the_heights_above_A": 23.623, "vectors_A": [[2.9891, 0.9964, 0.0], [-0.9964, 2.9891, 0.0], [-0.9964, -1.9927, 1.5754]], "atoms_A": [["Mo", 6.923, 2.044, 19.685]]}}, "run_times": ["r²SCAN relaxation between two leads, in our DFT code (106 atoms): 16 s on one H200.", "r²SCAN relaxation of a bicrystal and its third vector, in our DFT code, 4 runs (82 to 164 atoms): 53 to 256 s each on 32 vCPUs (AMD EPYC, AMD EPYC 9755, Intel Xeon).", "r²SCAN relaxation between two leads, in our DFT code, 2 runs (106 to 212 atoms): 186 to 478 s each on 32 vCPUs (AMD EPYC).", "r²SCAN transmission in our DFT code, 2 runs (166 to 332 atoms): 196 to 677 s each on one H100.", "PBEsol transmission in our DFT code, 2 runs (166 to 332 atoms): 181 to 546 s each on one H100.", "LAK transmission in our DFT code, 3 runs (166 to 332 atoms): 229 to 814 s each on one H100.", "r²SCAN transmission in our DFT code (166 atoms): 4,591 s on 32 vCPUs (AMD EPYC 9755).", "PBEsol transmission in our DFT code (166 atoms): 1,920 s on 32 vCPUs (AMD EPYC)."]}